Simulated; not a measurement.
{"formula": "RhIr2Ga4", "space_group": "I4/mmm", "property": "plasma frequency and Fermi velocity", "method": {"name": "r²SCAN", "program": "The DFT code and BoltzTraP2 26.3.1", "known_error": "In our tests on 28 metals, its plasma frequencies missed the measured ones by 13% in the median and were mostly too high, most of all in the magnets Fe and FeSn, at 1.7 and 2.6 times the measured."}, "notes": ["BoltzTraP2 interpolated the bands from 453 irreducible k-points. The sums over the Fermi surface are at 300 K, without spin–orbit coupling. The plasma frequency is Drude's, unscreened. All electrons are taken to have one mean free path λ, which isn't calculated. Correlations that make electrons heavier are left out."], "values": {"plasma_frequency_eV": 4.81, "rms_fermi_velocity_1e5_m_per_s": 5.95, "resistivity_times_mean_free_path_1e-16_ohm_m2": 13.6, "lowest_plasma_frequency_eV": 4.14, "highest_plasma_frequency_eV": 5.11, "resistivity_times_mean_free_path_along_best_axis_1e-16_ohm_m2": 12.1, "resistivity_times_mean_free_path_along_worst_axis_1e-16_ohm_m2": 17.8}, "structure": {"cell": {"a": 6.043, "c": 5.816}, "sites": [["Rh", "2a", 0, 0, 0], ["Ir", "4c", 0, 0.5, 0], ["Ga", "8f", 0.25, 0.25, 0.25]], "relaxed_in": "r²SCAN", "starting_structure": "a calculated one from the Alexandria database"}, "ground_state": {"method": "r²SCAN", "program": "dft", "energy_above_hull_meV_per_atom": 103, "magnetic_order": "none"}, "notes_on_the_results": {"notes": ["The plasma frequency is 5.11 eV in the ab plane and 4.14 along c, with a root mean square of 4.81. On their own k-mesh, these sums have 0.38 states per eV and atom at the Fermi level.", "The resistivity times λ is 12.1 × 10⁻¹⁶ Ω m² in the ab plane and 17.8 along c, with a harmonic mean of 13.6."]}, "run_times": {"this_property": ["r²SCAN single point with band energies, 2 runs (7 atoms, 8×8×8 k-mesh): 13 s (bands at 75 k-points) and 19 s (bands at 180 k-points) on 4 vCPUs (Intel Xeon).", "r²SCAN single point with band energies, 3 runs (7 atoms, 8×8×8 k-mesh): from 5 s (bands at 453 k-points) to 13 s (bands at 320 k-points) on 16 vCPUs, summing to 30 s.", "BoltzTraP2, band interpolation and Boltzmann transport, 3 runs (7 atoms, 4 bands): from 8 s (453 irreducible k-points) to 9 s (180 irreducible k-points) on 4 vCPUs (AMD EPYC), summing to 26 s.", "Together these used 12 vCPU-minutes."]}}